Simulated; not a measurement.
{"material": "R3c LiNbO₃(11-20) on Fm-3m TiN(100)", "what": "A dielectric film's permittivity, and the inverse capacitance of its ideal interface, calculated in r²SCAN+rVV10", "check_against_measurements": "The interface capacitance from this method failed its check against measurements, so it is only an ideal, abrupt interface's and shouldn't be taken for a real device's. On six measured capacitors it did worse than guessing, being about 60 m²/F too low for two of amorphous Al₂O₃, for which sapphire stood in, and from 7 too low to 9 too high for the others. The permittivities were far better than guessing, but also missed the bars that were set beforehand: the static one through a few crystals with soft modes, and the electronic one narrowly.", "cell": {"method": "Both lattices are from r²SCAN+rVV10 in VASP, and the electrode is strained to fit the film. This is the pair's smallest fit, whose faces needn't be those that would grow. The learned potential PET-MAD, with D3's dispersion, relaxed 32 placings and chose the endings and how the two lie. r²SCAN+rVV10 in our DFT code then relaxed the stack to 0.01 eV/Å, within any symmetry that it nearly had, and with the electrode's last 3 Å held where that potential left it. The DFT runs have no spin. It wasn't searched for unstable modes, and nothing tests whether the two would react.", "film": {"bulk_lattice_lengths_A": [5.112, 5.112, 13.817], "atoms": 180, "thickness_between_outer_atoms_A": 22.2, "plane_at_the_interface_before_relaxing": "6 O"}, "electrode": {"bulk_lattice_lengths_A": [4.233, 4.233, 4.233], "atoms": 90, "thickness_between_outer_atoms_A": 8.6, "plane_at_the_interface_before_relaxing": "9 Ti and 9 N", "strain_in_the_plane": "+2.6% and −1.4%"}, "shortest_distance_across": "1.93 Å, from the electrode's Ti to the film's O"}, "with_frozen_ions": {"method": "r²SCAN+rVV10, with electrons and then holes drawn in by a charged sheet over the film. The ions are frozen.", "program": "our DFT code", "no_value": "The gate changed the filling of the film's own levels by more than our limit, which is 2% of the added carriers, with both electrons and holes. That says nothing of a real stack's leakage, since this functional's gaps are too narrow and the levels may belong to the film's cut faces."}, "bulk_crystal": {"method": "The dielectric response of the film's bulk crystal in r²SCAN+rVV10, along the film's normal, at 0 K and in a fixed cell", "program": "our DFT code", "known_error": "Against measurements, the electronic value was 5% too high on average (41 crystals). The static one was a median of 5% off (43), but up to 60% too high where a mode is soft, and over three times too high in rutile.", "pressure_at_this_lattice_GPa": 0.4, "static_permittivity": 39.0, "electronic_permittivity": 5.04}, "structure": {"about": "As relaxed above. The first 180 atoms are the film's.", "cell_in_the_plane_A": [[-4.778, 7.455], [-6.163, -7.455]], "symbols": "O O O Li Li Nb Nb O O O O O O Li Li Nb Nb O O O O O O Li Li Nb Nb O O O O O O Li Li Nb Nb O O O O O O Li Li Nb Nb O O O O O O Li Li Nb Nb O O O O O O Li Li Nb Nb O O O O O O Li Li Nb Nb O O O O O O Li Li Nb Nb O O O O O O Li Li Nb Nb O O O O O O Li Li Nb Nb O O O O O O Li Li Nb Nb O O O O O O Li Li Nb Nb O O O O O O Li Li Nb Nb O O O O O O Li Li Nb Nb O O O O O O Li Li Nb Nb O O O O O O Li Li Nb Nb O O O O O O Li Li Nb Nb O O O Ti N Ti N Ti N Ti N Ti N Ti N Ti N Ti N Ti N Ti N Ti N Ti N Ti N Ti N Ti N Ti N Ti N Ti N Ti N Ti N Ti N Ti N Ti N Ti N Ti N Ti N Ti N Ti N Ti N Ti N Ti N Ti N Ti N Ti N Ti N Ti N Ti N Ti N Ti N Ti N Ti N Ti N Ti N Ti N Ti N", "positions_A": "-3.72 2.78 38.63; -5.96 -1.53 38.49; -2.45 0.35 38.38; -4.86 0.05 37.90; -4.92 4.02 37.91; -7.51 -1.43 37.58; -2.34 2.18 37.72; -7.72 -3.38 37.59; -6.47 -5.77 36.87; -9.40 -1.08 36.63; -6.75 -0.98 35.94; -3.03 1.87 36.02; -4.50 4.05 35.81; -2.45 3.61 34.98; -2.72 0.07 35.06; -4.99 2.08 35.23; -4.34 5.79 35.13; -4.77 0.36 34.49; -8.79 -2.01 34.17; -7.08 -4.72 34.18; -3.61 2.71 33.56; -6.02 -1.92 33.45; -2.06 0.33 33.23; -5.35 -0.02 32.59; -5.04 3.70 32.59; -7.84 -1.65 32.53; -2.16 2.08 32.56; -7.83 -3.42 31.90; -6.39 -5.70 31.67; -9.35 -1.01 31.56; -6.64 -0.99 30.98; -2.97 1.76 30.90; -4.41 4.04 30.67; -8.48 -3.77 29.99; -2.66 -0.02 30.00; -4.87 2.07 30.02; -4.46 5.80 30.00; -4.76 0.32 29.34; -8.76 -1.97 29.08; -7.01 -4.73 29.02; -3.57 2.72 28.44; -6.01 -1.96 28.35; -2.03 0.32 28.11; -5.39 -0.03 27.44; -5.05 3.69 27.46; -7.90 -1.65 27.43; -2.12 2.07 27.45; -7.83 -3.41 26.78; -6.38 -5.70 26.54; -9.36 -1.00 26.45; -6.62 -1.01 25.86; -2.96 1.76 25.79; -4.42 4.05 25.59; -8.49 -3.77 24.92; -2.65 -0.05 24.87; -4.86 2.08 24.90; -4.51 5.79 24.90; -4.78 0.34 24.21; -8.75 -1.98 23.99; -7.01 -4.71 23.92; -3.61 2.79 23.36; -6.01 -1.95 23.19; -2.07 0.33 23.02; -5.32 -0.03 22.26; -5.08 3.70 22.30; -7.86 -1.70 22.38; -2.18 2.09 22.37; -7.84 -3.42 21.64; -6.45 -5.74 21.50; -9.35 -0.98 21.38; -6.70 -1.06 20.67; -3.07 1.71 20.80; -4.51 4.02 20.37; -8.30 -3.79 19.46; -2.59 0.06 20.04; -4.91 2.06 19.67; -4.23 5.79 19.83; -4.83 0.25 19.03; -8.80 -1.96 18.75; -6.73 -4.69 18.73; -3.44 2.63 18.42; -6.17 -1.91 17.91; -2.09 0.32 18.28; -5.27 -0.04 17.00; -4.41 4.27 16.94; -7.96 -1.69 16.75; -2.69 1.64 16.96; -8.34 -3.74 16.50; -6.99 -6.10 16.40; -9.81 -1.25 16.44; -4.41 -4.67 38.63; -5.27 5.93 38.49; -7.92 0.35 38.37; -10.33 0.05 37.90; -5.62 -3.43 37.91; -2.04 -1.43 37.58; -7.81 2.18 37.72; -7.03 4.07 37.59; -5.78 1.68 36.87; -3.93 -1.08 36.63; -1.28 -0.98 35.94; -8.50 1.87 36.02; -5.19 -3.41 35.81; -3.15 -3.84 34.97; -8.19 0.07 35.06; -5.68 -5.38 35.23; -5.03 -1.66 35.13; -10.24 0.36 34.49; -3.32 -2.01 34.17; -6.38 2.74 34.18; -4.30 -4.74 33.56; -5.33 5.53 33.45; -7.54 0.33 33.23; -10.82 -0.02 32.59; -5.74 -3.75 32.59; -2.37 -1.65 32.52; -7.63 2.08 32.56; -7.14 4.03 31.90; -5.70 1.76 31.67; -3.88 -1.01 31.56; -1.17 -0.99 30.98; -8.44 1.76 30.90; -5.11 -3.41 30.67; -7.79 3.68 29.99; -8.13 -0.02 29.99; -5.56 -5.38 30.02; -5.16 -1.66 30.00; -10.23 0.32 29.34; -3.29 -1.97 29.09; -6.32 2.73 29.02; -4.27 -4.73 28.43; -5.33 5.49 28.36; -7.49 0.32 28.10; -10.85 -0.02 27.45; -5.74 -3.76 27.44; -2.43 -1.65 27.45; -7.60 2.08 27.44; -7.15 4.05 26.78; -5.69 1.76 26.55; -3.90 -1.00 26.44; -1.18 -0.99 25.89; -8.42 1.76 25.78; -5.09 -3.41 25.52; -7.78 3.73 24.86; -8.12 -0.02 24.89; -5.55 -5.39 24.88; -5.13 -1.65 24.88; -10.23 0.31 24.22; -3.31 -1.94 23.94; -6.32 2.71 23.89; -4.27 -4.75 23.29; -5.33 5.46 23.27; -7.49 0.31 22.95; -10.91 -0.08 22.36; -5.69 -3.71 22.35; -2.43 -1.63 22.23; -7.56 2.08 22.33; -7.11 4.03 21.67; -5.71 1.74 21.36; -3.90 -1.06 21.21; -1.11 -1.00 20.84; -8.37 1.87 20.61; -5.07 -3.41 20.35; -7.72 3.65 19.85; -8.14 0.04 19.82; -5.58 -5.37 19.93; -5.31 -1.67 19.59; -10.00 0.40 19.14; -3.41 -2.24 18.71; -6.42 2.55 18.62; -4.05 -4.70 16.62; -5.33 5.74 18.25; -7.31 0.29 16.72; -10.72 0.13 17.43; -6.10 -4.41 16.90; -2.30 -1.53 17.49; -7.01 2.31 16.61; -6.47 4.36 16.47; -4.79 1.92 16.43; -3.38 -0.32 16.40; -6.40 4.51 6.18; -6.90 2.44 6.00; -6.90 2.44 8.17; -6.40 4.51 8.15; -6.40 4.51 10.27; -6.90 2.43 10.30; -6.90 2.42 12.45; -6.39 4.51 12.37; -6.38 4.59 14.44; -6.90 2.42 14.54; -4.21 -4.60 6.18; -9.48 0.78 6.00; -9.48 0.78 8.17; -4.21 -4.60 8.15; -4.20 -4.60 10.26; -9.48 0.78 10.27; -9.47 0.79 12.36; -4.21 -4.61 12.38; -4.24 -4.60 14.49; -9.48 0.78 14.44; -6.79 -6.26 6.18; -1.13 -0.87 6.00; -1.13 -0.87 8.17; -6.79 -6.26 8.15; -6.80 -6.26 10.27; -1.12 -0.87 10.27; -1.11 -0.86 12.37; -6.79 -6.26 12.38; -6.76 -6.26 14.50; -1.13 -0.87 14.48; -4.81 2.02 6.18; -5.30 -0.04 6.00; -5.31 -0.05 8.17; -4.81 2.03 8.15; -4.81 2.03 10.27; -5.31 -0.04 10.26; -5.31 -0.03 12.35; -4.80 2.03 12.37; -4.78 2.01 14.47; -5.32 -0.07 14.44; -7.39 0.37 6.18; -7.89 -1.70 6.00; -7.89 -1.70 8.17; -7.39 0.37 8.15; -7.39 0.36 10.23; -7.89 -1.70 10.30; -7.90 -1.70 12.46; -7.40 0.36 12.39; -7.40 0.33 14.55; -7.86 -1.72 14.57; -9.98 -1.29 6.18; -4.31 4.10 6.00; -4.31 4.10 8.17; -9.98 -1.29 8.15; -9.98 -1.29 10.25; -4.31 4.10 10.27; -4.32 4.09 12.37; -9.99 -1.28 12.37; -9.98 -1.28 14.51; -4.31 4.10 14.47; -3.22 -0.46 6.18; -3.71 -2.53 6.00; -3.71 -2.53 8.17; -3.22 -0.46 8.15; -3.22 -0.46 10.27; -3.72 -2.53 10.26; -3.69 -2.54 12.36; -3.22 -0.46 12.35; -3.25 -0.50 14.39; -3.73 -2.53 14.46; -5.80 -2.12 6.18; -6.30 -4.19 6.00; -6.30 -4.19 8.17; -5.80 -2.12 8.15; -5.81 -2.12 10.26; -6.30 -4.19 10.27; -6.29 -4.22 12.38; -5.80 -2.12 12.37; -5.73 -2.12 14.36; -6.26 -4.17 14.49; -8.39 -3.77 6.18; -2.72 1.61 6.00; -2.72 1.61 8.17; -8.39 -3.77 8.15; -8.38 -3.77 10.27; -2.72 1.61 10.28; -2.72 1.62 12.38; -8.38 -3.77 12.38; -8.38 -3.78 14.48; -2.73 1.63 14.56"}, "notes_on_the_results": {"warnings": ["At the interface, 1 O of the film's atoms lost at least half of their bonds within it."]}, "run_times": ["structure search with the learned potential PET-MAD and D3 (270 atoms): 1,037 s on 16 vCPUs (AMD EPYC).", "r²SCAN+rVV10 relaxation of the stack in our DFT code (270 atoms): 1,369 s on 32 vCPUs (AMD EPYC).", "r²SCAN+rVV10 gating of the stack with frozen ions in our DFT code, 2 runs (270 atoms): 845 to 1,043 s each on 32 vCPUs (AMD EPYC).", "r²SCAN+rVV10 dielectric response of the bulk crystal in our DFT code (10 atoms): 44 s on 16 vCPUs (AMD EPYC)."]}